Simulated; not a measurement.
{"formula": "Sc10Sn3Sb3", "space_group": "P-62m", "property": "Bader charges", "method": {"name": "r²SCAN, with Bader's analysis of the density", "program": "our DFT code", "known_error": "In our tests on over 100 crystals, our DFT code's and VASP's mean charges of an element differed by 0.01 e in the median, and by about 0.3 e at most, in perchlorates, where our DFT code's match a calculation with all the electrons."}, "notes": ["Sites are numbered by element in the order of the structure's list, and are given only where an element's atoms differ by 0.05 e or more.", "A Bader charge is not an oxidation state: in a salt it's usually smaller, and in an alloy it also counts how the atoms share the space.", "Our own script averages the atoms' charges, and gives any maximum of the density on a bond between two like atoms of a non-metal or metalloid to those atoms.", "Electrons between the atoms, as in an electride, count as an atom's unless the density has a maximum there.", "The values leave out spin–orbit coupling."], "caution": "The crystal's structure or ground state is in some doubt; see the notes after the results.", "values": {"mean_charges_e": {"Sc": 1.29, "Sn": -2.22, "Sb": -2.09}, "charges_of_unlike_sites_e": {"Sc1": 1.29, "Sc2": 1.25, "Sc3": 1.33}, "mean_basin_volumes_Å3": {"Sc": 14.4, "Sn": 37.9, "Sb": 37.5}}, "structure": {"cell": {"a": 8.441, "c": 5.992}, "sites": [["Sc", "3f", 0.2404, 0, 0], ["Sc", "3g", 0.759, 0, 0.5], ["Sc", "4h", "1/3", "2/3", 0.25], ["Sn", "3f", 0.6097, 0, 0], ["Sb", "3g", 0.3898, 0, 0.5]], "relaxed_in": "r²SCAN", "starting_structure": "a calculated one from the Alexandria database"}, "ground_state": {"method": "r²SCAN", "program": "our DFT code", "energy_above_hull_meV_per_atom": 2, "magnetic_order": "antiferromagnetic"}, "notes_on_the_results": {"notes": ["The remaining notes are on the crystal's structure and ground state.", "DFT often gives a metal weak moments that the real one lacks, so this one's may not be real."]}, "run_times": {"this_property": ["Our DFT code, r²SCAN single point with Bader charges (16 atoms, 324 k-points, spin-polarised): 88 s on 16 vCPUs (AMD EPYC)."]}}